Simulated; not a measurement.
{"formula": "CsRhMo2O8", "space_group": "P-3m1", "property": "spin–orbit splittings at the band edges", "method": {"name": "r²SCAN with spin–orbit coupling", "program": "dft", "known_error": "In our tests on 11 semiconductors with no atom heavier than tellurium, r²SCAN's split-off energies were typically 5% under the measured ones (in Carrier and Wei, arXiv:cond-mat/0403409), while its gaps are usually too narrow, and its spin splittings have had only one test against measurement (Sakano et al., arXiv:1205.3005)."}, "notes": ["The bands, and so the gap, were made self-consistent with spin–orbit coupling, with no atom moved.", "The crystal has an inversion, which with time reversal keeps every level twofold, so no band's spins are split.", "Coordinates of k are in the reciprocal axes of the conventional cell.", "The remaining notes are on the crystal's structure and ground state.", "In our tests on compounds of Rh, Ir, Pd, Pt or Au with oxygen or a halogen, the gap in r²SCAN was typically 30 to 50% narrower than HSE06's, which may itself be too wide."], "structure": {"cell": {"a": 5.721, "c": 8.01}, "sites": [["Cs", "1a", 0, 0, 0], ["Rh", "1b", 0, 0, 0.5], ["Mo", "2d", "1/3", "2/3", 0.2885], ["O", "2d", "1/3", "2/3", 0.0732], ["O", "6i", 0.162, 0.838, 0.3547]], "relaxed_in": "r²SCAN", "starting_structure": "a calculated one from the Open Quantum Materials Database"}, "values": {"r²SCAN_gap_without_the_coupling_eV": 2.08, "r²SCAN_gap_with_the_coupling_eV": 2.06, "valence_top_at": "L", "conduction_bottom_at": "near k = (0.19, 0.19, 0.5)", "valence_spin_splitting_meV": 0, "valence_spin_splitting_coefficient_α_eV_Å": 0, "conduction_spin_splitting_meV": 0, "conduction_spin_splitting_coefficient_α_eV_Å": 0}, "ground_state": {"method": "r²SCAN", "program": "dft", "energy_above_hull_meV_per_atom": 11, "magnetic_order": "none"}, "notes_on_the_results": {"notes": ["Without the coupling, neither edge is a threefold level that lies clear of the other bands, so no split-off energy is given.", "The remaining notes are on the crystal's structure and ground state.", "The crystal lies 11 meV per atom above another structure of this formula, one built by analogy with a form of CsMnMo₂O₈, in space group C2/m."]}, "run_times": {"this_property": ["r²SCAN+SOC single point with band energies (12 atoms, 48 k-points, with a search for the band edges over many further k-points): 16 s on 16 vCPUs (Intel Xeon)."]}}